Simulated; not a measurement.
{"formula": "CeTiSbO6", "space_group": "P312", "property": "effective masses", "method": {"name": "r²SCAN+U without spin–orbit coupling or phonons, as the bare bands' conductivity masses, averaged over each edge's carriers at 300 K", "program": "The DFT code and BoltzTraP2 26.3.1"}, "notes": ["A carrier's mass is the harmonic mean over directions.", "The distance to the next band is the least at one k-point, among the states within 0.1 eV of the edge.", "A density-of-states mass is that of one band with both spins which would hold as many carriers.", "Spin–orbit coupling on its heavy atoms can change the masses markedly.", "The moments are held in their order, which a real crystal may have lost at 300 K. Another order, even of nearly the same energy, can halve or double a heavy mass.", "Values are capped at 50 mₑ. A heavier mass is only rough, and the interpolation's noise can make it far too light.", "These masses can depend strongly on the U, and with the same U two codes differed by a quarter in one of our tests. Real carriers in such a crystal may hop as small polarons, which are left out.", "The remaining notes are on the crystal's structure and ground state.", "In our tests on UO₂, CeO₂ and CeF₃, the gap in r²SCAN+U was about 1 to 3 eV too narrow (against the measured gaps in Chen and Kaltsoyannis, J. Phys. Chem. C 126, 11426, 2022; Lukens et al., Chemical Science, 2023; and Itoh et al., Journal of Luminescence, 2009).", "r²SCAN+U can choose the wrong magnetic order, or give one to a crystal that really has none."], "caution": "Some of these results are doubtful; see the notes after them.", "structure": {"cell": {"a": 5.224, "c": 5.122}, "sites": [["Ce", "1a", 0, 0, 0], ["Ti", "1d", "1/3", "2/3", 0.5], ["Sb", "1f", "2/3", "1/3", 0.5], ["O", "6l", 0.0016, 0.3728, 0.2872]], "relaxed_in": "r²SCAN+U (U = 1 eV on Ce and 1.4 eV on Ti)", "starting_structure": "a guess, made by putting other elements into another crystal's structure, and relaxing or resizing it with learned potentials"}, "values": {"electron_mass_mₑ": 1.2, "electron_masses_by_direction_mₑ": {"in the ab plane": 0.91, "along c": 3.4}, "electron_density_of_states_mass_mₑ": 1.2, "effective_density_of_conduction_states_at_300_K_per_cm3": 3.2e+19, "conduction_bottom_at": "Γ", "distance_to_the_next_conduction_band_of_its_spin_eV": 0.64, "distance_to_the_conduction_bottom_of_the_other_spin_eV": 0.01, "hole_mass_mₑ": "over 50", "hole_masses_by_direction_mₑ": {"in the ab plane": "over 50", "along c": "over 50"}, "hole_density_of_states_mass_mₑ": 30, "effective_density_of_valence_states_at_300_K_per_cm3": 4.2e+21, "valence_top_at": "Γ", "distance_to_the_next_valence_band_of_its_spin_eV": 2.71, "distance_to_the_valence_top_of_the_other_spin_eV": 2.73}, "ground_state": {"method": "r²SCAN+U", "program": "dft", "energy_above_hull_meV_per_atom": 0, "magnetic_order": "ferromagnetic", "kind_of_order_is_decided_in_this_method": false}, "notes_on_the_results": {"notes": ["Holes, whose edge lies at Γ: 320 mₑ in the ab plane and 390 along c, with a harmonic mean of 340. Their density-of-states mass, that of one band with both spins which would hold as many carriers as all their valleys do, is 30.4 mₑ. At the edge's own wavevector, the next band of its spin lies 2.95 eV lower. Among the states within 0.1 eV of the edge, that vertical distance falls to about 2.71 eV. The other spin's edge lies about 2.73 eV lower.", "The gap of these bands, 0.85 eV, is well under HSE06's, 2.49, so their edges may be other states than the real ones, or have other shapes.", "The conduction band may be cerium's 4f, which r²SCAN misplaces.", "The remaining notes are on the crystal's structure and ground state.", "The magnetic order is undecided, since the lowest states are too close to rank with confidence."], "on_the_method": {"known_error": "We have no test on magnets or on bands as narrow as its holes', whose masses depend strongly on the functional and the U, and whose real carriers often hop as small polarons."}}, "run_times": {"this_property": ["r²SCAN+U single point with band energies, 4 runs (9 atoms, 392 k-points, spin-polarised): from 37 s (bands at 65 k-points) to 94 s (bands at 320 k-points) on 16 vCPUs (Intel Xeon), summing to 4.1 min.", "r²SCAN+U single point with band energies (9 atoms, 392 k-points, bands at 43 k-points, spin-polarised): 2.5 min on 4 vCPUs (Intel Xeon).", "BoltzTraP2, band interpolation and Boltzmann transport (9 atoms, 3 bands, 152 irreducible k-points): 4 s on 4 vCPUs (AMD EPYC).", "Together these used 76 vCPU-minutes."]}}